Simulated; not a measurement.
{"formula": "Gd3RuO7", "space_group": "Cmcm", "property": "electronic permittivity and Born charges", "method": {"name": "HSE06 perturbation theory, with the ions held, on the structure from r²SCAN", "program": "dft", "known_error": "In our tests of HSE06 on 15 magnetic insulators, beside four in which it gave no value or didn't finish, the electronic permittivity was typically 6% from the measured one, and no crystal's mean error was much over 10%, except in two compounds of Eu, whose values were 20 and 51% too high, but no tested crystal had a moment on a 4d or 5d metal."}, "notes": ["The remaining notes are on the crystal's structure and ground state.", "r²SCAN can choose the wrong magnetic order, or give one to a crystal that really has none."], "caution": "The crystal's structure or ground state is in some doubt; see the notes after the results.", "values": {"electronic_permittivity": null, "refractive_index": null, "principal_refractive_indices": null, "birefringence": null, "reflectance_below_the_gap": null, "electronic_polarisability_Å3_per_formula_unit": null, "electronic_permittivity_tensor": null, "born_charges_e": null}, "structure": {"cell": {"a": 10.631, "b": 7.301, "c": 7.422}, "sites": [["Gd", "4a", 0, 0, 0], ["Gd", "8g", 0.2235, 0.3006, 0.25], ["Ru", "4b", 0, 0.5, 0], ["O", "4c", 0, 0.4148, 0.25], ["O", "8g", 0.1322, 0.0249, 0.25], ["O", "16h", 0.1269, 0.3123, 0.5387]], "relaxed_in": "r²SCAN", "starting_structure": "a calculated one from the Materials Project"}, "ground_state": {"method": "r²SCAN", "program": "dft", "energy_above_hull_meV_per_atom": 0, "magnetic_order": "antiferromagnetic"}, "notes_on_the_results": {"notes": ["No permittivity is given. In HSE06 the crystal doesn't keep its magnetic order.", "The remaining notes are on the crystal's structure and ground state.", "Without a U, the gap in r²SCAN of a compound with moments on an open d shell can be several times too narrow.", "The ground state leaves out spin–orbit coupling, which is strong on Ru, and can change or remove the moments, and with them the order and any gap."]}, "run_times": {"this_property": ["HSE06 single point (44 atoms, 18 k-points, spin-polarised): 26 min on 16 vCPUs (Intel Xeon)."]}}